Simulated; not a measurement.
{"formula": "Ag2Ga2SeS3", "space_group": "C2", "property": "point defect", "of": {"defect": "N on Se's site"}, "method": {"name": "r²SCAN supercell at one k-point, searched from several starting structures in PBEsol, corrected for its size, and set against HSE06's band edges", "program": "VASP 6.6.1, with our DFT code for the band edges and the permittivity, and pydefect 0.10.1 for the correction", "known_error": "Twenty-four acceptors' levels were 0.26 eV from measured ones on average, and mostly too deep; formation energies were 0.5 eV off for Schottky and Frenkel pairs, nearly all in halides, and a like calculation of neutral oxygen vacancies was 0.8 eV off."}, "notes": ["Charges from +1 to −1 were calculated, in a supercell of 48 atoms whose images lie 10.6 Å apart. There, at one mean-value k-point, away from Γ, VASP relaxed six defect structures with PBEsol, and then, with r²SCAN, the best at each charge that the defect held. A relaxation stops, often at its first step in the second functional, once it is predicted to gain under 4 meV more in the first or 8 meV in the second, and that gain is counted. One that runs out of steps may have up to 50 meV left. The size correction (after Kumagai and Oba) uses a static permittivity of 9.4 to 9.6 by axis.", "N₂ is taken as no richer than at 1000 K and 1 bar, and all else is at 0 K.", "The remaining notes are on the crystal's structure and ground state.", "r²SCAN puts Cu's and Ag's filled d levels too high, so such a compound's gap is typically 0.6 to 1.1 eV too narrow, and can close."], "caution": "Some of these results are doubtful; see the notes after them.", "values": {"host_band_gap_eV": 2.03, "stable_charges": [0, -1], "transition_levels": [{"charges": "0/-1", "above_valence_band_eV": 0.59, "below_conduction_band_eV": 1.44}], "formation_energy_with_fermi_level_at_valence_band_top_eV": {"+1": 3.74, "0": 2.92, "-1": 3.5}, "formation_energy_with_fermi_level_in_mid_gap_eV": 2.49, "growth_for_these_energies": {"favours_the_defect": "most", "chemical_potentials_from_elements_at_0_K_eV": {"N": -1.03, "Se": -0.78}, "in_equilibrium_with": ["elemental Ag", "N₂ gas at 1000 K and 1 bar", "solid AgGaS₂ from the Materials Project", "solid GaSe from the Materials Project"]}, "unpaired_electrons": {"0": 1, "-1": 0}}, "structure": {"cell": {"a": 11.988, "b": 5.763, "c": 5.877, "beta": 118.54}, "sites": [["Ag", "4c", 0.135, 0, 0.871], ["Ga", "4c", 0.126, 0.4825, 0.3803], ["Se", "2a", 0, 0.7101, 0], ["S", "2b", 0, 0.2732, 0.5], ["S", "4c", 0.249, 0.2322, 0.2919]], "relaxed_in": "r²SCAN", "starting_structure": "a calculated one from the Materials Project"}, "ground_state": {"method": "r²SCAN", "program": "our DFT code", "energy_above_hull_meV_per_atom": 3, "magnetic_order": "none"}, "notes_on_the_results": {"notes": ["Aligned by the mean electrostatic potential, HSE06's valence-band top lies 0.45 eV below r²SCAN's, and its conduction-band bottom 0.21 eV above r²SCAN's, whose gap is 1.36 eV with the supercell's settings. Unless it is said below, a deep level stays put while those edges move, so its depth changes by that edge's shift.", "At a charge of −1, it has 2 Ga at 1.88 Å and 2 Ag at 2.26 Å, where Se had 2 Ga at 2.40 Å and 2 Ag at 2.68 Å, and lies 0.3 Å off the site. At a charge of 0, with one unpaired electron and 36% of the atoms' spin on one N, it has 2 Ga at 1.91 Å and 2 Ag at 2.25 Å, where Se had 2 Ga at 2.40 Å and 2 Ag at 2.68 Å, and lies 0.3 Å off the site.", "These energies put the crystal 3 meV per atom above its competing phases of other formulas, which is within the functional's error, so it is taken as level with them, which narrows the chemical potentials' range or fixes them.", "The following capture's numbers are only for information, and aren't settled, since its level may in truth be shallow. At a charge of 0 the defect can capture an electron from the conduction-band bottom, which frees 1.44 eV. The atoms then move, by 2.0 amu^½ Å in mass-weighted distance, and give 0.17 eV to phonons, so the emission peaks at 1.28 eV. Of that relaxation, 0.08 eV is the correction for the cell's size, mostly for the ions' polarisation beyond it. The motion and its forces are only those within the cell. By the forces that set off that motion, the phonons' mean energy is 41 meV, and so the Huang–Rhys factor is 4.1. That makes the band 0.19 eV wide at half its height in the cold, and 0.24 eV at 300 K. The two states' parabolas cross 2.5 eV up, which is the classical barrier to capture without light. Any error in HSE06's gap passes into these energies.", "At a charge of +1 at least one starting structure didn't settle, or rearranged the whole cell, and is left out.", "At a charge of +1, where it isn't stable, the last carriers may be the band's own, which only so small a cell holds near the defect. The depth of the level (0/−1) is nearly all the valence-band top's move to HSE06's and the size correction, so it may in truth be shallow. Only the nearest neighbours are listed, so longer bonds may be left out."]}, "run_times": {"this_property": ["Our DFT code, r²SCAN single point (8 atoms, 60 k-points): 12 s on 4 vCPUs (AMD EPYC).", "Our DFT code, HSE06 single point with band energies (8 atoms, 100 k-points, bands at 3 k-points): 99 s on 16 vCPUs (AMD EPYC).", "Our DFT code, r²SCAN single point with band energies (8 atoms, 5×5×5 k-mesh, bands at 4 k-points): 16 s on 4 vCPUs (AMD EPYC).", "Our DFT code, r²SCAN DFPT Γ-point phonons, permittivity and Born charges with their ground state (8 atoms, 128 k-points, 726-point k-mesh for the density and further k-points of its own for the field's response): 2.3 min on 16 vCPUs (AMD EPYC).", "pydefect, finite-size charge corrections, 13 runs: 3 to 4 s each on 4 vCPUs (AMD EPYC), summing to 42 s.", "Its runs, timed or not, include those on the perfect crystal, and any on an element, but not those behind its hull of competing phases."]}}